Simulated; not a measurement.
{"formula": "LuCoGe2", "space_group": "Cmcm", "property": "Bader charges", "method": {"name": "r²SCAN, with Bader's analysis of the density", "program": "our DFT code", "known_error": "In our tests on over 100 crystals, our DFT code's and VASP's mean charges of an element differed by 0.01 e in the median, and by about 0.3 e at most, in perchlorates, where our DFT code's match a calculation with all the electrons."}, "notes": ["Sites are numbered by element in the order of the structure's list, and are given only where an element's atoms differ by 0.05 e or more.", "A Bader charge is not an oxidation state: in a salt it's usually smaller, and in an alloy it also counts how the atoms share the space.", "Our own script averages the atoms' charges, and gives any maximum of the density on a bond between two like atoms of a non-metal or metalloid to those atoms.", "Electrons between the atoms, as in an electride, count as an atom's unless the density has a maximum there.", "The remaining notes are on the crystal's structure and ground state.", "A real form can lie above another if it is made at high pressure or temperature. DFT can also misrank two forms, as r²SCAN puts rutile above anatase, and hcp Co above bcc.", "r²SCAN puts the magnetic metals Cr, Fe and Co too low in energy beside many of their compounds, so one that has been made can seem unstable, most of all where that element is among its competing phases."], "caution": "The crystal's structure or ground state is in some doubt; see the notes after the results.", "structure": {"cell": {"a": 4.035, "b": 16.531, "c": 4.052}, "sites": [["Lu", "4c", 0, 0.1114, 0.25], ["Co", "4c", 0, 0.3213, 0.25], ["Ge", "4c", 0, 0.4557, 0.25], ["Ge", "4c", 0, 0.7493, 0.25]], "relaxed_in": "r²SCAN", "starting_structure": "a calculated one from the Materials Project"}, "values": {"mean_charges_e": {"Lu": 1.69, "Co": -0.63, "Ge": -0.53}, "charges_of_unlike_sites_e": {"Ge1": -0.8, "Ge2": -0.27}, "mean_basin_volumes_Å3": {"Lu": 15.0, "Co": 14.1, "Ge": 19.2}}, "ground_state": {"method": "r²SCAN", "program": "our DFT code", "energy_above_hull_meV_per_atom": 51, "magnetic_order": "none"}, "notes_on_the_results": {"notes": ["The remaining notes are on the crystal's structure and ground state.", "Another structure of this formula, one built by analogy with a form of LuNiGe₂, in space group Immm, lies 41 meV per atom below the crystal."]}, "run_times": {"this_property": ["Our DFT code, r²SCAN single point with Bader charges (8 atoms, 630 k-points): 48 s on 4 vCPUs (AMD EPYC)."]}}